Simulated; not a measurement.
{"formula": "C4H2CsN3O4", "space_group": "P2_1/c", "property": "spin–orbit splittings at the band edges", "method": {"name": "r²SCAN with spin–orbit coupling", "program": "dft", "known_error": "In our tests on 11 semiconductors with no atom heavier than tellurium, r²SCAN's split-off energies were typically 5% under the measured ones (in Carrier and Wei, arXiv:cond-mat/0403409), while its gaps are usually too narrow, and its spin splittings have had only one test against measurement (Sakano et al., arXiv:1205.3005)."}, "notes": ["The bands, and so the gap, were made self-consistent with spin–orbit coupling, with no atom moved.", "The crystal has an inversion, which with time reversal keeps every level twofold, so no band's spins are split.", "Coordinates of k are in the reciprocal axes of the conventional cell.", "The remaining notes are on the crystal's structure and ground state.", "The gap in r²SCAN+rVV10 is typically 20 to 30% too narrow, by our tests."], "caution": "The crystal's structure or ground state is in some doubt; see the notes after the results.", "structure": {"cell": {"a": 8.263, "b": 10.461, "c": 7.874, "beta": 95.53}, "sites": [["Cs", "4e", 0.1551, 0.1503, 0.3985], ["C", "4e", 0.1898, 0.505, 0.4324], ["C", "4e", 0.2362, 0.6374, 0.4802], ["C", "4e", 0.3595, 0.6843, 0.5966], ["C", "4e", 0.4863, 0.6251, 0.72], ["O", "4e", 0.0867, 0.0199, 0.8155], ["O", "4e", 0.2653, 0.0859, 0.0243], ["O", "4e", 0.4165, 0.1971, 0.699], ["O", "4e", 0.481, 0.5029, 0.7319], ["N", "4e", 0.1538, 0.7383, 0.4063], ["N", "4e", 0.2187, 0.6563, 0.9708], ["N", "4e", 0.3424, 0.6884, 0.0842], ["H", "4e", 0.4088, 0.6175, 0.1515], ["H", "4e", 0.3579, 0.0507, 0.112]], "relaxed_in": "r²SCAN+rVV10", "starting_structure": "a measured one from the Crystallography Open Database"}, "values": {"r²SCAN_gap_without_the_coupling_eV": 3.71, "r²SCAN_gap_with_the_coupling_eV": 3.71, "valence_top_at": "near k = (0.21, 0, −0.21)", "conduction_bottom_at": "zone-boundary point k = (0.5, 0, 0)", "valence_spin_splitting_meV": 0, "valence_spin_splitting_coefficient_α_eV_Å": 0, "conduction_spin_splitting_meV": 0, "conduction_spin_splitting_coefficient_α_eV_Å": 0}, "ground_state": {"method": "r²SCAN+rVV10", "program": "dft", "energy_above_hull_meV_per_atom": 174, "magnetic_order": "none"}, "notes_on_the_results": {"notes": ["Without the coupling, neither edge is a threefold level that lies clear of the other bands, so no split-off energy is given.", "The remaining notes are on the crystal's structure and ground state.", "Its volume ends 6% smaller than in the measured structure from which it began."]}, "run_times": {"this_property": ["r²SCAN single point, 2 runs (56 atoms): 9 s (16 k-points) and 14 s (60 k-points) on 16 vCPUs (AMD EPYC).", "r²SCAN single point with band energies, 3 runs (56 atoms, 16 k-points): from 11 s (bands at 10 k-points) to 38 s (bands at 69 k-points) on 16 vCPUs (AMD EPYC), summing to 69 s.", "r²SCAN+SOC single point with band energies (56 atoms, 16 k-points, with a search for the band edges over many further k-points): 35 s on 16 vCPUs (AMD EPYC).", "Together these used 34 vCPU-minutes."]}}